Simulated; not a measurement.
{"formula": "Zr3Al4C6", "space_group": "R-3m", "property": "pair of antisites", "of": {"defect": "Al and Zr on each other's sites", "charge": 0}, "method": {"name": "r²SCAN supercell, relaxed in a fixed cell", "program": "dft", "known_error": "It wasn't checked against measurement; in seven tests a larger cell changed it by up to 0.34 eV, and may change it by more where the two atoms aren't neighbours or leave their sites."}, "notes": ["Two nearby atoms of unlike elements, from among Al and Zr, were exchanged in a supercell of 91 atoms that repeats every 8.8 Å, and all atoms were relaxed in the fixed cell.", "An element's sites are numbered in the order in which the structure lists them.", "The remaining notes are on the crystal's structure and ground state.", "A measured crystal that otherwise matches it is reported with a distortion to a lower symmetry, which the calculated one lacks."], "structure": {"cell": {"a": 3.34, "c": 49.188}, "sites": [["Zr", "3a", 0, 0, 0], ["Zr", "6c", 0, 0, 0.3885], ["Al", "6c", 0, 0, 0.148], ["Al", "6c", 0, 0, 0.2314], ["C", "6c", 0, 0, 0.0837], ["C", "6c", 0, 0, 0.192], ["C", "6c", 0, 0, 0.3055]], "relaxed_in": "r²SCAN", "starting_structure": "a measured one from the Crystallography Open Database"}, "values": {"energy_to_exchange_two_nearby_atoms_eV": 3.11}, "ground_state": {"method": "r²SCAN", "program": "dft", "energy_above_hull_meV_per_atom": 33, "magnetic_order": "none"}, "notes_on_the_results": {"notes": ["The cheapest pair is Al2–Zr2 (3.00 Å), whose exchange takes 3.11 eV.", "The mean distance to the atoms that were nearest to each site goes from 2.08 to 2.17 Å with Zr on Al2's site (4 C) and from 2.37 to 2.37 Å with Al on Zr2's site (6 C, which end at 2.19 to 2.56 Å).", "A learned potential (PET-OMat) gave DFT its first guesses, and found no other low minimum by pushing the atoms around this pair, leaving aside any in which it goes back. Also relaxed: Al1–Zr2 (4.95 Å), 0.13 eV higher; Al2–Zr1 (5.37 Å), 0.55 eV higher; Al1–Zr1 (7.28 Å), 0.60 eV higher. Part of that comparison is only on the relaxation's coarser k-points.", "The remaining notes are on the crystal's structure and ground state.", "The crystal's relaxation began in space group R3m with 13 atoms in the primitive cell, and ended within 0.03 Å of the higher symmetry of space group R-3m."]}, "run_times": {"this_property": ["The learned potential PET-OMat, relaxations of a supercell with an antisite pair (91 atoms, 4 defect positions): 39 s on 16 vCPUs (AMD EPYC).", "r²SCAN relaxation in a fixed cell, 5 runs (91 atoms, 18 k-points): from 48 s (4 steps) to 62 s (5 steps) on 16 vCPUs (AMD EPYC), summing to 4.4 min.", "r²SCAN single point, 11 runs: from 35 s (13 atoms, 1,176 k-points) to 6.2 min (91 atoms, 168 k-points) on 16 vCPUs (AMD EPYC), summing to 23 min.", "r²SCAN single point (13 atoms, 126 k-points): 9 s on 4 vCPUs (AMD EPYC).", "Together these used 7.5 vCPU-hours.", "Its runs, timed or not, include those on the perfect crystal."]}}